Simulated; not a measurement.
{"formula": "Co3Rh2", "space_group": "Immm", "property": "orbital make-up of the electronic states", "method": {"name": "r²SCAN, with Löwdin's projections of the states", "program": "our DFT code", "known_error": "In our tests on 61 crystals, our DFT code and VASP agreed within 0.05 eV on a centre and 1 point on a share nine times in ten, but another choice of orbitals often changes a share by 10 to 60% of itself, and typically moves a centre by 0.1 eV, or by 0.3 for an early metal's d and 0.7 for a metal's p."}, "notes": ["Our DFT code projects the states on free atoms' orbitals, made orthogonal by Löwdin's method, and our own script averages over energy, so counts and shares are approximate.", "A shell's centre is the mean energy of the middle 80% of its filled states, over all its element's atoms, and its marks are the means around their 10% and 90% points. Its count includes its share of the bonds, so a formally empty shell has one too.", "Energies are from the Fermi level, and states are counted down to −12 eV. A shell may have gaps between its marks, so its centre is a mean and needn't be a level. Weight in a distant band can pull a mark far out, and the centre too.", "Densities of states are of both spins, and are converged to about 5%, except beside narrow peaks and in dips. Those at the Fermi level are averaged over about 0.1 eV, so beside a steep edge they take in its tail.", "The rest of the states lies in shells that aren't named, such as most elements' outer s, or in no orbital, as between the atoms. Most metals' empty p shells aren't projected on, so their neighbours' counts and shares take in part of that weight.", "The remaining notes are on the crystal's structure and ground state.", "r²SCAN puts the magnetic metals Cr, Fe and Co too low in energy beside many of their compounds, so one that has been made can seem unstable, most of all where that element is among its competing phases.", "r²SCAN can give a metal moments that are too large, or that the real one lacks, and can choose the wrong order."], "caution": "The crystal's structure or ground state is in some doubt; see the notes after the results.", "values": {"filled_shells": {"Co 3d": {"electrons_per_atom": 7.6, "centre_eV": -2.98, "lower_mark_eV": -5.1, "upper_mark_eV": -0.9}, "Rh 4d": {"electrons_per_atom": 8.4, "centre_eV": -3.05, "lower_mark_eV": -5.4, "upper_mark_eV": -0.8}}, "states_at_the_fermi_level_per_eV_per_atom": 0.72, "mean_states_per_eV_per_atom_in_ranges_from_the_fermi_level": {"−1.5 to 0 eV": 1.25, "−0.3 to 0 eV": 0.76, "0 to 0.3 eV": 0.91, "0 to 1.5 eV": 1.13}, "shares_at_the_fermi_level_percent": {"Co 3d": 54, "Rh 4d": 35, "the rest": 11}, "states_at_the_fermi_level_per_eV_per_atom_of_its_element": {"Co 3d": 0.65, "Rh 4d": 0.62}}, "structure": {"cell": {"a": 2.66, "b": 3.534, "c": 13.174}, "sites": [["Co", "2a", 0, 0, 0], ["Co", "4i", 0, 0, 0.2027], ["Rh", "4i", 0, 0, 0.3962]], "relaxed_in": "r²SCAN", "starting_structure": "a calculated one from the Alexandria database"}, "ground_state": {"method": "r²SCAN", "program": "our DFT code", "energy_above_hull_meV_per_atom": 44, "magnetic_order": "ferromagnetic"}, "notes_on_the_results": {"notes": ["Within 1.5 eV of the Fermi level the density of states, per eV and atom and averaged over about 0.1 eV, is highest (1.69) at −1.40 eV. Within 1.5 eV of the Fermi level it is lowest (0.70) at −0.05 eV.", "The remaining notes are on the crystal's structure and ground state.", "The ground state leaves out spin–orbit coupling, which is strong on Rh, and can change or remove the moments, and with them the order and any gap."]}, "run_times": {"this_property": ["Our DFT code, r²SCAN single point with density of states (5 atoms, 14×14×14 k-mesh, 25×25×25 k-mesh for the density of states, spin-polarised): 3.1 min on 16 vCPUs (Intel Xeon)."]}}